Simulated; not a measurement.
{"series": "Responses to fields and strains: Fluorite oxides with 2 K on cation sites and 3 anion vacancies, in a cell of 32 formula units, stress-free", "what_changes": "the host", "about": "These values are gathered from the members' own records, and the series may have further members that aren't given here. A pair of members is compared in the methods that have both. The methods disagree on it if two put it in opposite orders, each by more than any stated margin, and it's otherwise too close to tell if one is within that margin. Signs are counted likewise. A percentage is null where the mean size is within the margin. Agreement between methods doesn't show that they're right.", "quantities": [{"quantity": "the polar phase's mean static permittivity", "methods_and_checks": ["DFT, for one domain at 0 K, from structures that the learned potential PET-MAD proposed. Each functional has its own relaxations. Against measurements, the static permittivity of stress-free cells in r²SCAN+rVV10 had errors of −31 to +145% (8 values) in HfO2 and its alloys and −11 to +27% (6 values) in ZrO2 and its alloys."], "members": [{"member": "Hf0.5Zr0.5O2", "note": "Its own record lists a doubt. Of two searches for the stress-free polar phase, before any neutral vacancy was added, the less distorted cell was kept, which lay 10% of the way to another phase or variant. The other, at 27%, was 7 meV per formula unit lower in r²SCAN+rVV10.", "r²SCAN+rVV10": 22.2, "r²SCAN": 22.9, "PBEsol": 23.4, "LDA": 22.0, "HSE06": 22.3}, {"member": "HfO2", "note": "In every method the polar cell lies 32 to 33% of the way from the pure phase to the antipolar phase, so its piezoelectric constants can be far from an undistorted one's.", "r²SCAN+rVV10": 22.0, "r²SCAN": 23.2, "PBEsol": 23.8, "LDA": 22.4}, {"member": "ZrO2", "note": "Its own record lists a doubt. Of two searches for the stress-free polar phase, before any neutral vacancy was added, the less distorted cell was kept, which lay 10% of the way to another phase or variant. The other, at 29%, was 10 meV per formula unit lower in r²SCAN+rVV10.", "r²SCAN+rVV10": 24.3, "r²SCAN": 25.2, "PBEsol": 25.6, "LDA": 23.9, "HSE06": 24.6}], "agreement": {"margin": 0.2, "all methods": {"on_each_member's_sign": {"agree": 3, "disagree": 0}, "on_each_pair's_order": {"agree": 2, "disagree": 0, "too_close_to_tell": 1}}, "r²SCAN against r²SCAN+rVV10": {"on_each_member's_sign": {"agree": 3, "disagree": 0}, "on_each_pair's_order": {"agree": 2, "disagree": 0, "too_close_to_tell": 1}, "mean_difference": 0.933, "mean_absolute_difference_as_percent_of_the_mean_size": 4.1, "mean_absolute_difference_in_changes_between_members_as_percent_of_their_mean_size": 21.7}, "PBEsol against r²SCAN+rVV10": {"on_each_member's_sign": {"agree": 3, "disagree": 0}, "on_each_pair's_order": {"agree": 2, "disagree": 0, "too_close_to_tell": 1}, "mean_difference": 1.43, "mean_absolute_difference_as_percent_of_the_mean_size": 6.3, "mean_absolute_difference_in_changes_between_members_as_percent_of_their_mean_size": 26.1}, "LDA against r²SCAN+rVV10": {"on_each_member's_sign": {"agree": 3, "disagree": 0}, "on_each_pair's_order": {"agree": 2, "disagree": 0, "too_close_to_tell": 1}, "mean_difference": -0.0667, "mean_absolute_difference_as_percent_of_the_mean_size": 1.5, "mean_absolute_difference_in_changes_between_members_as_percent_of_their_mean_size": 34.8}, "HSE06 against r²SCAN+rVV10": {"on_each_member's_sign": {"agree": 2, "disagree": 0}, "on_each_pair's_order": {"agree": 1, "disagree": 0}, "mean_difference": 0.2, "mean_absolute_difference_as_percent_of_the_mean_size": 0.9, "mean_absolute_difference_in_changes_between_members_as_percent_of_their_mean_size": 9.5}}}, {"quantity": "the polar phase's e33, in C/m²", "methods_and_checks": ["DFT, for one domain at 0 K, from structures that the learned potential PET-MAD proposed. Each functional has its own relaxations. Signs are for an axis along the polarisation, as counted from the fluorite structure. This quantity wasn't checked against measurements in HfO2 or ZrO2."], "members": [{"member": "Hf0.5Zr0.5O2", "note": "Its own record lists a doubt. Of two searches for the stress-free polar phase, before any neutral vacancy was added, the less distorted cell was kept, which lay 10% of the way to another phase or variant. The other, at 27%, was 7 meV per formula unit lower in r²SCAN+rVV10.", "r²SCAN": -0.98, "PBEsol": -1.1, "LDA": -1.39, "HSE06": -0.93}, {"member": "HfO2", "note": "In every method the polar cell lies 32 to 33% of the way from the pure phase to the antipolar phase, so its piezoelectric constants can be far from an undistorted one's.", "r²SCAN": -1.37, "PBEsol": -1.25, "LDA": -1.12}, {"member": "ZrO2", "note": "Its own record lists a doubt. Of two searches for the stress-free polar phase, before any neutral vacancy was added, the less distorted cell was kept, which lay 10% of the way to another phase or variant. The other, at 29%, was 10 meV per formula unit lower in r²SCAN+rVV10.", "r²SCAN": -1.05, "PBEsol": -1.2, "LDA": -1.54, "HSE06": -0.99}]}, {"quantity": "the polar phase's d33 with its plane clamped, in pm/V", "methods_and_checks": ["DFT, for one domain at 0 K, from structures that the learned potential PET-MAD proposed. Each functional has its own relaxations. Signs are for an axis along the polarisation, as counted from the fluorite structure. This quantity wasn't checked against measurements in HfO2 or ZrO2."], "members": [{"member": "Hf0.5Zr0.5O2", "note": "Its own record lists a doubt. Of two searches for the stress-free polar phase, before any neutral vacancy was added, the less distorted cell was kept, which lay 10% of the way to another phase or variant. The other, at 27%, was 7 meV per formula unit lower in r²SCAN+rVV10.", "r²SCAN": -3.03, "PBEsol": -3.56, "LDA": -4.37, "HSE06": -2.79}, {"member": "HfO2", "note": "In every method the polar cell lies 32 to 33% of the way from the pure phase to the antipolar phase, so its piezoelectric constants can be far from an undistorted one's.", "r²SCAN": -3.96, "PBEsol": -3.71, "LDA": -3.12}, {"member": "ZrO2", "note": "Its own record lists a doubt. Of two searches for the stress-free polar phase, before any neutral vacancy was added, the less distorted cell was kept, which lay 10% of the way to another phase or variant. The other, at 29%, was 10 meV per formula unit lower in r²SCAN+rVV10.", "r²SCAN": -3.36, "PBEsol": -3.98, "LDA": -4.99, "HSE06": -3.04}]}, {"quantity": "the tetragonal phase's mean static permittivity", "methods_and_checks": ["DFT, for one domain at 0 K, from structures that the learned potential PET-MAD proposed. Each functional has its own relaxations. Against measurements, the static permittivity of stress-free cells in r²SCAN+rVV10 had errors of −31 to +145% (8 values) in HfO2 and its alloys and −11 to +27% (6 values) in ZrO2 and its alloys."], "members": [{"member": "Hf0.5Zr0.5O2", "note": "In every method the tetragonal cell has distorted with the cell's own period, and only 32 to 48% of the Hf and Zr that could have eight bonds keep them. That can halve its permittivity.", "r²SCAN+rVV10": 30.3, "r²SCAN": 29.1, "PBEsol": 38.3, "LDA": 28.9, "HSE06": 30.0}, {"member": "HfO2", "note": "In every method the tetragonal cell has distorted with the cell's own period, and only 32 to 43% of the Hf and Zr that could have eight bonds keep them. That can halve its permittivity. In r²SCAN+rVV10 the tetragonal cell would deform if it were wholly free, so its permittivity is only that of a held cell. The other methods weren't tested for that.", "PBEsol": 44.4, "LDA": 28.9, "HSE06": 33.6}, {"member": "ZrO2", "note": "No value in r²SCAN+rVV10. It distorted past our own limits for counting it as that phase."}]}, {"quantity": "the monoclinic phase's mean static permittivity", "methods_and_checks": ["DFT, for one domain at 0 K, from structures that the learned potential PET-MAD proposed. Each functional has its own relaxations. Against measurements, the static permittivity of stress-free cells in r²SCAN+rVV10 had errors of −31 to +145% (8 values) in HfO2 and its alloys and −11 to +27% (6 values) in ZrO2 and its alloys."], "members": [{"member": "Hf0.5Zr0.5O2", "r²SCAN+rVV10": 17.9, "r²SCAN": 18.4, "PBEsol": 18.9, "LDA": 17.8, "HSE06": 17.9}, {"member": "HfO2", "r²SCAN+rVV10": 16.7, "r²SCAN": 17.2, "PBEsol": 17.8, "LDA": 16.9, "HSE06": 16.8}, {"member": "ZrO2", "r²SCAN+rVV10": 19.3, "r²SCAN": 19.8, "PBEsol": 20.2, "LDA": 18.9, "HSE06": 19.2}], "agreement": {"margin": 0.2, "all methods": {"on_each_member's_sign": {"agree": 3, "disagree": 0}, "on_each_pair's_order": {"agree": 3, "disagree": 0}}, "r²SCAN against r²SCAN+rVV10": {"on_each_member's_sign": {"agree": 3, "disagree": 0}, "on_each_pair's_order": {"agree": 3, "disagree": 0}, "mean_difference": 0.5, "mean_absolute_difference_as_percent_of_the_mean_size": 2.8, "mean_absolute_difference_in_changes_between_members_as_percent_of_their_mean_size": 0.0}, "PBEsol against r²SCAN+rVV10": {"on_each_member's_sign": {"agree": 3, "disagree": 0}, "on_each_pair's_order": {"agree": 3, "disagree": 0}, "mean_difference": 1.0, "mean_absolute_difference_as_percent_of_the_mean_size": 5.6, "mean_absolute_difference_in_changes_between_members_as_percent_of_their_mean_size": 7.7}, "LDA against r²SCAN+rVV10": {"on_each_member's_sign": {"agree": 3, "disagree": 0}, "on_each_pair's_order": {"agree": 3, "disagree": 0}, "mean_difference": -0.1, "mean_absolute_difference_as_percent_of_the_mean_size": 1.3, "mean_absolute_difference_in_changes_between_members_as_percent_of_their_mean_size": 23.1}, "HSE06 against r²SCAN+rVV10": {"on_each_member's_sign": {"agree": 3, "disagree": 0}, "on_each_pair's_order": {"agree": 3, "disagree": 0}, "mean_difference": 0.0, "mean_absolute_difference_as_percent_of_the_mean_size": 0.4, "mean_absolute_difference_in_changes_between_members_as_percent_of_their_mean_size": 7.7}}}]}